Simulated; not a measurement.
{"film": "amorphous In–Ga oxide (In:Ga = 2:1)", "defect": "one added H", "method": "Plane-wave PAW DFT in VASP 6.6.1, with the potentials In_d, Ga_d_GW, Zn, O and H, at 450 eV, in a periodic amorphous cell of about 72 metal atoms, made self-consistent at the one k-point (¼, ¼, ¼). Each run begins with a rough one in PBEsol, which in a charged cell gives a BRMIX warning, as it starts from neutral atoms. Every run is a single point at a structure that r²SCAN relaxed in our DFT code, in a cell that a learned potential had quenched. A defect's structure is a minimum from a search about one site. It needn't be the lowest there, nor its charge the stable one. The cell has one defect for about 100 O, and a uniform background cancels any charge. Its O are matched to the perfect film's by the least movement, which also names any vacant site, and a distance from the defect is from the nearest of that site and its H. r²SCAN and LAK are meta-GGAs, and HSE06 is a screened hybrid. A quadrupole coupling, as NMR sees it, is C_Q = eQV_zz/h, where V_zz is the largest principal value in size of the electric field gradient at the nucleus, with the atoms at rest and no spin. η is that tensor's asymmetry, from 0 to 1, and near 1 the sign of C_Q means little. Q is 2.85783 for ²H, −25.58 for ¹⁷O, 772 for ¹¹⁵In, 107 for ⁷¹Ga and 122 for ⁶⁷Zn, in mb (Pyykkö, Mol. Phys. 116, 1328, 2018), the last good to 8%. The cores are frozen, so their polarisation is left out. The atoms described are any H, any hydroxyl's O, the nearest metal to any H on metal and, where electrons are trapped, the nearby metal or pair of metals whose spheres gain most s electrons in r²SCAN. Beside an H, those must also match the metals that hold the electrons in our DFT code. If that leaves no O or no metal, the most changed one is added, which is that within 4 Å whose 1s level the defect moves most, up or down. In, Ga and Zn count as bonded to O within 2.65, 2.35 and 2.5 Å, and to H within 2.45, 2.2 and 2.25, and H to O within 1.3.", "film's_making": "The film is modelled by 8 cubic, periodic and stoichiometric cells of 180 atoms, with no surface and no hydrogen of their own. A learned potential cooled each from a melt, at 10 K/ps from 1,900 to 700 K, at no pressure. r²SCAN relaxed the cells to zero pressure, though a cube keeps a shear stress of about 1 GPa, and aged them: it put a vacancy (neutral, and +2) or a proton at each O, or a hydride beside each metal atom, relaxed, undid that and relaxed again, and kept any form that was over 0.04 eV lower with no O–O or metal–metal bond. A wider search can still find lower ones. A sputtered or ALD film isn't made so, and its structure may differ.", "known_errors": "Against PySCF's r²SCAN with all electrons in 11 small molecules, the gradients at In, Ga and Zn were on average 10 to 12% too small with the usual potentials, and 2 to 4% with semicore ones, which free the next s and p shells. With either they were about 4% too small at O, and 3% too large at H. In four cells of amorphous InGaZnO₄, semicore potentials raised In's by 10%, Ga's by 9% and Zn's by 4%. No value here is corrected for that. In five defects' cells with the usual potentials, a cutoff of 600 eV or four k-points moved an element's in r²SCAN by under 1% on average. No larger cell was tried, and no second code has repeated a film.", "lab_check": "Against seven measured couplings of Zn, Ga and O in crystalline oxides and hydroxides, r²SCAN's median miss was 20%, which misses our bar of 15%, LAK's 20% and HSE06's 18%. r²SCAN's were 20 to 26% too small at three Ga, 43% at the one Zn, and up to 17% too large at three O. With semicore potentials, which we tried afterwards, its median miss was 18%. We found none at In or H, or in a film.", "series": "Quadrupole couplings: added H atoms in amorphous In–Ga oxide (In:Ga = 2:1)", "cell": {"name": "cell 4, site 86", "atoms_with_no_defect": "In48 Ga24 O108", "side_Å": 13.19, "film's_density_g/cm³": 6.44}, "charge": "−1", "hydrogen_is": "H on metal", "atoms_within_4_Å_of_the_defect_or_described_below,_by_their_numbers_in_this_cell,_xyz_in_Å": "H 180: 0.00 0.00 0.00; Ga 65: -0.54 -1.45 0.67; In 45: 1.02 1.26 1.00; O 130: -0.29 -1.97 -1.15; O 161: 0.72 -0.57 2.22; O 81: -1.01 1.84 1.31; O 127: 1.99 0.00 -1.60; O 79: -0.40 2.08 -1.76; O 102: -2.24 -1.05 1.53; Ga 57: 1.29 1.53 -2.28; O 114: -2.79 0.44 -1.23; In 32: -2.13 2.30 -0.57; O 86: 2.08 2.39 -0.61; O 83: 3.10 0.42 1.14; In 1: 1.28 -1.66 -2.64; O 80: -0.66 -3.11 1.54; In 7: 2.67 -1.45 1.99; In 9: -2.67 0.91 2.45; In 3: -3.79 -0.92 0.06; O 113: 2.27 -3.10 0.76", "about_this_form": ["This form is a minimum in r²SCAN, but not in HSE06. Relaxing it in HSE06 in our DFT code led to another structure, with a move of 0.6 Å. All values here, HSE06's included, are at r²SCAN's structure.", "This form came from a search for H on metal, which usually isn't the lowest at this charge: in r²SCAN a hydroxyl beside a metal–metal bond is often lower."], "nuclei": [{"nucleus": "²H of atom 180", "is": "an H on metal", "neighbours_(and_how_many_O_each_metal_has)": "Ga at 1.68 Å (4 O), In at 1.90 Å (5 O); nearest O at 2.30 and 2.40 Å", "C_Q_MHz": {"r²SCAN": 0.061, "LAK": 0.064, "HSE06": 0.063}, "η": {"r²SCAN": 0.41, "LAK": 0.4, "HSE06": 0.4}}, {"nucleus": "¹⁷O of atom 127", "is": "the most changed O within 4 Å", "neighbours_(and_how_many_O_each_metal_has)": "Ga at 1.82 Å (5 O), In at 2.09 Å (5 O), In at 2.31 Å (6 O)", "from_the_defect_Å": 2.55, "in_the_perfect_film": "Ga at 1.84 Å (5 O), In at 2.10 Å (5 O), In at 2.52 Å (7 O), In at 2.57 Å (6 O)", "moved_from_there_Å": 0.32, "in_the_perfect_film_in_r²SCAN": {"C_Q_MHz": 2.98, "η": 0.65}, "C_Q_MHz": {"r²SCAN": 5.24, "LAK": 5.04, "HSE06": 5.45}, "η": {"r²SCAN": 0.33, "LAK": 0.36, "HSE06": 0.31}}, {"nucleus": "⁷¹Ga of atom 65", "is": "the nearest metal to an H on metal", "neighbours": "O at 1.88, 1.90, 1.95 and 2.18 Å; H at 1.68 Å; nearest metal In at 3.14 Å", "from_the_defect_Å": 1.68, "in_the_perfect_film": "O at 1.82, 1.85, 1.91 and 1.92 Å; nearest metal In at 3.16 Å", "moved_from_there_Å": 0.33, "in_the_perfect_film_in_r²SCAN": {"C_Q_MHz": -17.8, "η": 0.66}, "C_Q_MHz": {"r²SCAN": 27.3, "LAK": 27.7, "HSE06": 28.0}, "η": {"r²SCAN": 0.81, "LAK": 0.8, "HSE06": 0.79}}], "other_atoms_within_4_Å": {"columns": "the atom (and its neighbours), its distance from the defect in Å, C_Q in MHz in the perfect film in r²SCAN, the same here in r²SCAN, LAK and HSE06, and η here in r²SCAN", "rows": ["In 45 (5 O and 1 H, was 6 O) 1.90 188 -171 -171 -181 0.52", "O 130 (In2Ga) 2.30 -6.05 6.13 5.69 6.43 0.59", "O 161 (In3Ga) 2.40 -2.27 -2.28 -2.22 -2.33 0.60", "O 81 (In4) 2.47 -2.54 -2.43 -2.37 -2.50 0.54", "O 79 (In2Ga) 2.75 5.58 5.63 5.22 5.92 0.76", "O 102 (In3Ga) 2.91 -2.05 -1.88 -1.83 -1.89 0.82", "Ga 57 (5 O) 3.04 23.0 -21.7 -21.9 -22.6 0.87", "O 114 (In3) 3.08 5.42 5.43 5.00 5.66 0.40", "In 32 (5 O) 3.18 -268 -258 -255 -273 0.48", "O 86 (In2Ga2) 3.23 -2.44 -2.34 -2.21 -2.48 0.67", "O 83 (In3Ga) 3.33 -2.35 -1.92 -1.72 -2.09 0.89", "In 1 (5 O) 3.37 133 117 117 121 0.50", "O 80 (In2Ga) 3.53 4.28 4.64 4.25 4.89 0.43", "In 7 (5 O) 3.64 278 246 244 258 0.56", "In 9 (6 O) 3.74 -245 -228 -225 -240 0.90", "In 3 (6 O) 3.90 -70 90 89 94 0.93", "O 113 (In3) 3.92 2.62 2.74 2.53 2.85 0.28"]}, "run_times": ["r²SCAN ground state, with core levels and field gradients, in VASP, 2 runs (180 to 181 atoms): 700 to 1,107 s each on 16 vCPUs (AMD EPYC).", "LAK ground state, with core levels and field gradients, in VASP (181 atoms): 1,114 s on 16 vCPUs (AMD EPYC).", "HSE06 ground state, with core levels and field gradients, in VASP (181 atoms): 2,736 s on 16 vCPUs (Intel Xeon)."]}